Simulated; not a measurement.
{"formula": "Ba2Cu3MgF14", "space_group": "P-1", "property": "orbital make-up of the electronic states", "method": {"name": "r²SCAN, with Löwdin's projections of the states", "program": "our DFT code", "known_error": "In our tests on 61 crystals, our DFT code and VASP agreed within 0.05 eV on a centre and 1 point on a share nine times in ten, but another choice of orbitals often changes a share by 10 to 60% of itself, and typically moves a centre by 0.1 eV, or by 0.3 for an early metal's d and 0.7 for a metal's p."}, "notes": ["Our DFT code projects the states on free atoms' orbitals, made orthogonal by Löwdin's method, and our own script averages over energy, so counts and shares are approximate.", "A shell's centre is the mean energy of the middle 80% of its filled states, over all its element's atoms, and its marks are the means around their 10% and 90% points. Its count includes its share of the bonds, so a formally empty shell has one too.", "What a shell has below the lowest energy that is counted, as in the 2s bands of N, O and F, is left out, so its count can be short.", "Energies are from the valence-band top, and states are counted down to −12 eV, or −17 for Ba 5p. A shell may have gaps between its marks, so its centre is a mean and needn't be a level. Weight in a distant band can pull a mark far out, and the centre too.", "The shares of the highest filled and the lowest empty state are means over any states that are degenerate with them. Those within 0.3 eV can differ, since a flatter band nearby can outweigh that state.", "The rest of the states lies in shells that aren't named, such as most elements' outer s, or in no orbital, as between the atoms. Most metals' empty p shells aren't projected on, so their neighbours' counts and shares take in part of that weight.", "The empty d shell of Ba is projected on for the shares, and not for the counts.", "The d shell of Ba is wide enough to take in part of the neighbours' states, so its weight in the filled states can be too high.", "These states are calculated without spin–orbit coupling, which would split Ba 5p.", "The remaining notes are on the crystal's structure and ground state.", "r²SCAN can choose the wrong magnetic order, or give one to a crystal that really has none."], "caution": "The crystal's structure or ground state is in some doubt; see the notes after the results.", "structure": {"cell": {"a": 5.192, "b": 7.256, "c": 14.286, "alpha": 91.52, "beta": 89.59, "gamma": 110.06}, "sites": [["Ba", "2i", 0.2489, 0.6177, 0.3792], ["Ba", "2i", 0.369, 0.6234, 0.8808], ["Cu", "1a", 0, 0, 0], ["Cu", "1b", 0, 0, 0.5], ["Cu", "2i", 0.3718, 0.7656, 0.1273], ["Cu", "2i", 0.3924, 0.77, 0.6267], ["Mg", "2i", 0.0539, 0.9865, 0.7496], ["F", "2i", 0.0103, 0.9009, 0.377], ["F", "2i", 0.0818, 0.7787, 0.2087], ["F", "2i", 0.0913, 0.7546, 0.5449], ["F", "2i", 0.1073, 0.1116, 0.1217], ["F", "2i", 0.1258, 0.6889, 0.7243], ["F", "2i", 0.1751, 0.5091, 0.0857], ["F", "2i", 0.2332, 0.8514, 0.0192], ["F", "2i", 0.3204, 0.2285, 0.2898], ["F", "2i", 0.3232, 0.5071, 0.5904], ["F", "2i", 0.3395, 0.2531, 0.9534], ["F", "2i", 0.3797, 0.1588, 0.4816], ["F", "2i", 0.391, 0.9868, 0.8359], ["F", "2i", 0.4109, 0.0232, 0.661], ["F", "2i", 0.4733, 0.3391, 0.777]], "relaxed_in": "r²SCAN", "starting_structure": "a calculated one from the Materials Project"}, "values": {"filled_shells": {"Ba 5p": {"electrons_per_atom": 6.0, "centre_eV": -10.28, "lower_mark_eV": -10.4, "upper_mark_eV": -9.0}, "Cu 3d": {"electrons_per_atom": 8.8, "centre_eV": -3.71, "lower_mark_eV": -6.2, "upper_mark_eV": -1.4}, "F 2p": {"electrons_per_atom": 5.7, "centre_eV": -3.56, "lower_mark_eV": -5.7, "upper_mark_eV": -2.0}}, "shares_within_0.3_eV_of_the_valence_band_top_percent": {"Cu 3d": 72, "F 2p": 24, "the rest": 3}, "shares_within_0.3_eV_of_the_conduction_band_bottom_percent": {"Cu 3d": 60, "F 2p": 37, "the rest": 2}, "shares_of_the_highest_filled_state_percent": {"Cu 3d": 72, "F 2p": 24, "the rest": 3}, "shares_of_the_lowest_empty_state_percent": {"Cu 3d": 60, "F 2p": 37, "the rest": 3}}, "ground_state": {"method": "r²SCAN", "program": "our DFT code", "energy_above_hull_meV_per_atom": 26, "magnetic_order": "antiferromagnetic"}, "notes_on_the_results": {"notes": ["The highest energy at which Ba 5p holds most of the states is −10.07 eV, and the next band begins 3.05 eV above that.", "The remaining notes are on the crystal's structure and ground state.", "Started from a learned potential's guess instead, DFT relaxes the crystal into another form, with space group C2/c and 12.91 Å³ per atom, which is 5 meV per atom lower, and which the energy above the hull doesn't count.", "Without a U, the gap in r²SCAN of a compound with moments on an open d shell can be several times too narrow."]}, "run_times": {"this_property": ["Our DFT code, r²SCAN single point with density of states, 2 runs (80 atoms, 45 k-points, 192-point k-mesh for the density of states, spin-polarised): 15 to 16 min each on 16 vCPUs (AMD EPYC).", "Of these, the runs added for the analysis of the shells (methods run: r²SCAN) used 4.2 vCPU-hours.", "Of these, the runs added for the analysis of the band edges (methods run: r²SCAN) used 4.0 vCPU-hours.", "A calculation may also rest on runs that weren't added for it."]}}